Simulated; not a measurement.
{"series": "Selective deposition: each precursor on chlorinated monoclinic HfO₂(-111), with 2.3 terminal Cl and 6.9 bridging Cl per nm²", "what_changes": "the precursor", "about": "These values are gathered from the members' own records, and the series may have further members that aren't given here. A pair of members is compared in the methods that have both. The methods disagree on it if two put it in opposite orders, each by more than any stated margin, and it's otherwise too close to tell if one is within that margin. Signs are counted likewise. A percentage is null where the mean size is within the margin. Agreement between methods doesn't show that they're right.", "quantities": [{"quantity": "the whole molecule's adsorption energy, in eV", "methods_and_checks": ["Plane-wave PAW DFT on slabs in the DFT code. Learned potentials proposed the structures, r²SCAN+rVV10 converged them, and any other method is a single point on those. Energies have no zero-point terms. The fastest of the searched reactions is taken for each member, by transition-state theory at 250 °C and 10 Pa, so its sort can change along the series. No rate can exceed the gas's collisions with a site. A star marks what is bound to the surface, and an amorphous face is one small patch, whose sites may not be typical. A product can fall back until its by-product leaves, or until a further step uses it up, which is assumed to take a second. An H atom that splits off an arriving molecule on a metal is assumed not to return. This method's transition states missed our check against measurements: r²SCAN+rVV10 put 18 of 19, mostly of small molecules on silicon and metals, lower against the gas than experiments do, and was off by 0.38 eV on average (76% of their mean size, or 3.7 decades in a rate at 250 °C), and rev-vdW-DF2 by 0.30 eV (59%). A second check judged r²SCAN+rVV10's mean errors by pass marks that we fixed beforehand. Its measurements are mostly of small molecules, and its desorptions mostly of weakly bound ones, near 200 K. The 55 free-energy barriers to desorption from metals were 22% off, mostly too high, which passes, but is no better than guessing one value for all (rev-vdW-DF2 was 30% off, mostly too low, and misses). Without Au and Ag r²SCAN+rVV10's error is 32%, which would miss. The 31 on bare oxides and graphite were 18% off, which passes (rev-vdW-DF2 was 29% off, and misses). The 20 prefactors of desorption were 1.5 decades off, mostly too high, which only just passes, but is no better than guessing one value for all. The 16 free-energy barriers to a first reaction on metals were 26% off, mostly too low, which misses (rev-vdW-DF2 was 26% off, mostly too low, and misses). The 14 free-energy barriers to a layer's decomposition on metals were 51% off, mostly too high, which misses, and is no better than guessing one value for all (rev-vdW-DF2 was 50% off, and misses). The worst was four times too high, in a perfect layer that left its fragments no free site, and 3 more layers gave no value. The 10 chances that a precursor reacts at a collision were 4.2 decades off, too high in 8, which misses, and is no better than guessing one value for all (rev-vdW-DF2 was 4.0 decades off, too high in 8, and misses). About half of those references are our estimates from the dose that saturates a face, whereas the calculation is for its best site. The 12 chances that H₂ or CH₄ reacts at a collision with a metal were 1.6 decades off, too high in 12, which passes (rev-vdW-DF2 was 1.0 decades off, too high in 10, and passes). The 43 full layers' densities were 27% off, which misses. On metals the outcome was right for 42 of 43 molecules that react on heating, and 18 of 27 that leave whole, which misses. Another 5 of its slowest cases hadn't ended. No rate was checked for a precursor of Mo, Ru or Hf, on a native oxide, or for any precursor on a layer. These are calculated steps on ideal slabs, and no forecast of whether or where a film grows, even where the methods agree. A rule that we built on such steps called 22 of 50 published cases of selective deposition rightly (44%), where always saying “no selectivity” gets 25."], "members": [{"member": "Hf(MeCp)₂Me(OMe) [methoxo(methyl)bis(methylcyclopentadienyl)hafnium]", "r²SCAN+rVV10": -0.76, "rev-vdW-DF2": -0.67, "optB88-vdW": -0.95, "HSE06-D3(BJ)": -0.96, "ωB97M-V": -0.89}, {"member": "Hf(NEtMe)₄ [tetrakis(ethylmethylamido)hafnium]", "r²SCAN+rVV10": -0.82, "rev-vdW-DF2": -0.72, "optB88-vdW": -1.05, "HSE06-D3(BJ)": -1.01}, {"member": "Hf(NMe₂)₄ [tetrakis(dimethylamido)hafnium]", "r²SCAN+rVV10": -0.73, "rev-vdW-DF2": -0.64, "optB88-vdW": -0.94, "HSE06-D3(BJ)": -0.92}, {"member": "Hf(OtBu)₄ [tetrakis(tert-butoxo)hafnium]", "r²SCAN+rVV10": -0.97, "rev-vdW-DF2": -0.87, "optB88-vdW": -1.29, "HSE06-D3(BJ)": -1.2, "ωB97M-V": -1.15}, {"member": "HfCl₄ [hafnium tetrachloride]", "r²SCAN+rVV10": -0.54, "rev-vdW-DF2": -0.44, "optB88-vdW": -0.61, "HSE06-D3(BJ)": -0.78, "ωB97M-V": -0.63}, {"member": "HfCp(NMe₂)₃ [(cyclopentadienyl)tris(dimethylamido)hafnium]", "r²SCAN+rVV10": -0.75, "rev-vdW-DF2": -0.66, "optB88-vdW": -0.94, "HSE06-D3(BJ)": -0.93}, {"member": "Mo(CO)₆ [hexacarbonylmolybdenum]", "r²SCAN+rVV10": -0.48, "rev-vdW-DF2": -0.39, "optB88-vdW": -0.58, "HSE06-D3(BJ)": -0.61, "ωB97M-V": -0.54}, {"member": "Mo(PhEt)₂ [bis(ethylbenzene)molybdenum]", "note": "In r²SCAN+rVV10 both the bound molecule and the face have gained spin, so an electron has probably moved between them, and the binding includes that. ", "r²SCAN+rVV10": -0.95, "rev-vdW-DF2": -0.91, "optB88-vdW": -1.23, "HSE06-D3(BJ)": -0.95}, {"member": "MoCl₅ [molybdenum pentachloride]", "r²SCAN+rVV10": -0.58, "rev-vdW-DF2": -0.48, "optB88-vdW": -0.67, "HSE06-D3(BJ)": -0.82}, {"member": "MoF₆ [molybdenum hexafluoride]", "r²SCAN+rVV10": -0.33, "rev-vdW-DF2": -0.24, "optB88-vdW": -0.37, "HSE06-D3(BJ)": -0.41, "ωB97M-V": -0.33}, {"member": "MoOCl₄ [tetrachlorooxomolybdenum]", "r²SCAN+rVV10": -0.62, "rev-vdW-DF2": -0.52, "optB88-vdW": -0.71, "HSE06-D3(BJ)": -0.84, "ωB97M-V": -0.71}, {"member": "MoO₂Cl₂ [dichlorodioxomolybdenum]", "r²SCAN+rVV10": -0.47, "rev-vdW-DF2": -0.38, "optB88-vdW": -0.53, "HSE06-D3(BJ)": -0.66, "ωB97M-V": -0.52}, {"member": "Ru(EtCp)₂ [bis(ethylcyclopentadienyl)ruthenium]", "r²SCAN+rVV10": -0.72, "rev-vdW-DF2": -0.63, "optB88-vdW": -0.88, "HSE06-D3(BJ)": -0.86}, {"member": "Ru(dmbd)(CO)₃ [tricarbonyl(2,3-dimethylbutadiene)ruthenium]", "r²SCAN+rVV10": -0.62, "rev-vdW-DF2": -0.52, "optB88-vdW": -0.75, "HSE06-D3(BJ)": -0.74, "ωB97M-V": -0.7}, {"member": "Ru(tmm)(CO)₃ [tricarbonyl(trimethylenemethane)ruthenium]", "r²SCAN+rVV10": -0.51, "rev-vdW-DF2": -0.43, "optB88-vdW": -0.62, "HSE06-D3(BJ)": -0.62, "ωB97M-V": -0.58}, {"member": "RuCp₂ [bis(cyclopentadienyl)ruthenium]", "r²SCAN+rVV10": -0.53, "rev-vdW-DF2": -0.45, "optB88-vdW": -0.6, "HSE06-D3(BJ)": -0.61}, {"member": "RuO₄ [ruthenium tetroxide]", "r²SCAN+rVV10": -0.37, "rev-vdW-DF2": -0.28, "optB88-vdW": -0.39, "HSE06-D3(BJ)": -0.47, "ωB97M-V": -0.39}]}, {"quantity": "the energy of the fastest reaction's top, from the reactants, in eV", "methods_and_checks": ["Plane-wave PAW DFT on slabs in the DFT code. Learned potentials proposed the structures, r²SCAN+rVV10 converged them, and any other method is a single point on those. Energies have no zero-point terms. The fastest of the searched reactions is taken for each member, by transition-state theory at 250 °C and 10 Pa, so its sort can change along the series. No rate can exceed the gas's collisions with a site. A star marks what is bound to the surface, and an amorphous face is one small patch, whose sites may not be typical. A product can fall back until its by-product leaves, or until a further step uses it up, which is assumed to take a second. An H atom that splits off an arriving molecule on a metal is assumed not to return. This method's transition states missed our check against measurements: r²SCAN+rVV10 put 18 of 19, mostly of small molecules on silicon and metals, lower against the gas than experiments do, and was off by 0.38 eV on average (76% of their mean size, or 3.7 decades in a rate at 250 °C), and rev-vdW-DF2 by 0.30 eV (59%). A second check judged r²SCAN+rVV10's mean errors by pass marks that we fixed beforehand. Its measurements are mostly of small molecules, and its desorptions mostly of weakly bound ones, near 200 K. The 55 free-energy barriers to desorption from metals were 22% off, mostly too high, which passes, but is no better than guessing one value for all (rev-vdW-DF2 was 30% off, mostly too low, and misses). Without Au and Ag r²SCAN+rVV10's error is 32%, which would miss. The 31 on bare oxides and graphite were 18% off, which passes (rev-vdW-DF2 was 29% off, and misses). The 20 prefactors of desorption were 1.5 decades off, mostly too high, which only just passes, but is no better than guessing one value for all. The 16 free-energy barriers to a first reaction on metals were 26% off, mostly too low, which misses (rev-vdW-DF2 was 26% off, mostly too low, and misses). The 14 free-energy barriers to a layer's decomposition on metals were 51% off, mostly too high, which misses, and is no better than guessing one value for all (rev-vdW-DF2 was 50% off, and misses). The worst was four times too high, in a perfect layer that left its fragments no free site, and 3 more layers gave no value. The 10 chances that a precursor reacts at a collision were 4.2 decades off, too high in 8, which misses, and is no better than guessing one value for all (rev-vdW-DF2 was 4.0 decades off, too high in 8, and misses). About half of those references are our estimates from the dose that saturates a face, whereas the calculation is for its best site. The 12 chances that H₂ or CH₄ reacts at a collision with a metal were 1.6 decades off, too high in 12, which passes (rev-vdW-DF2 was 1.0 decades off, too high in 10, and passes). The 43 full layers' densities were 27% off, which misses. On metals the outcome was right for 42 of 43 molecules that react on heating, and 18 of 27 that leave whole, which misses. Another 5 of its slowest cases hadn't ended. No rate was checked for a precursor of Mo, Ru or Hf, on a native oxide, or for any precursor on a layer. These are calculated steps on ideal slabs, and no forecast of whether or where a film grows, even where the methods agree. A rule that we built on such steps called 22 of 50 published cases of selective deposition rightly (44%), where always saying “no selectivity” gets 25."], "members": [{"member": "Hf(MeCp)₂Me(OMe) [methoxo(methyl)bis(methylcyclopentadienyl)hafnium]", "note": "Cl* + Hf(MeCp)₂Me(OMe) → Me* + Hf(MeCp)₂Cl(OMe).", "r²SCAN+rVV10": 0.95, "rev-vdW-DF2": 1.05, "optB88-vdW": 0.77, "HSE06-D3(BJ)": 0.7, "ωB97M-V": 0.74}, {"member": "Hf(NEtMe)₄ [tetrakis(ethylmethylamido)hafnium]", "note": "Cl* + Hf(NEtMe)₄ → NEtMe* + HfCl(NEtMe)₃.", "r²SCAN+rVV10": 0.77, "rev-vdW-DF2": 0.81, "optB88-vdW": 0.4, "HSE06-D3(BJ)": 0.64}, {"member": "Hf(NMe₂)₄ [tetrakis(dimethylamido)hafnium]", "note": "Cl* + Hf(NMe₂)₄ → NMe₂* + HfCl(NMe₂)₃. Another proposed path, which might be lower, came to nothing in DFT.", "r²SCAN+rVV10": 0.67, "rev-vdW-DF2": 0.7, "optB88-vdW": 0.36, "HSE06-D3(BJ)": 0.62}, {"member": "Hf(OtBu)₄ [tetrakis(tert-butoxo)hafnium]", "note": "Cl* + Hf(OtBu)₄ → OtBu* + HfCl(OtBu)₃. A stretch of its way has no located saddle, and a higher one may lie there. ", "r²SCAN+rVV10": 1.29, "rev-vdW-DF2": 1.33, "optB88-vdW": 0.73, "HSE06-D3(BJ)": 1.25, "ωB97M-V": 1.05}, {"member": "HfCp(NMe₂)₃ [(cyclopentadienyl)tris(dimethylamido)hafnium]", "note": "Cl* + HfCp(NMe₂)₃ → NMe₂* + Hf(C₅H₅)Cl(NMe₂)₂.", "r²SCAN+rVV10": 1.19, "rev-vdW-DF2": 1.22, "optB88-vdW": 0.92, "HSE06-D3(BJ)": 1.12}, {"member": "Mo(CO)₆ [hexacarbonylmolybdenum]", "note": "Mo(CO)₆ → Mo(CO)₅* + CO.", "r²SCAN+rVV10": 1.0, "rev-vdW-DF2": 1.08, "optB88-vdW": 0.85, "HSE06-D3(BJ)": 0.8, "ωB97M-V": 0.84}, {"member": "Mo(PhEt)₂ [bis(ethylbenzene)molybdenum]", "note": "Mo(PhEt)₂ → Mo(PhEt)* + PhEt. The total spin changes on its way, and that crossing wasn't calculated. Its saddle is very loose, or another motion's. In r²SCAN+rVV10 both the bound molecule and the face have gained spin, so an electron has probably moved between them, and the binding includes that. ", "r²SCAN+rVV10": 0.72, "rev-vdW-DF2": 0.86, "optB88-vdW": 0.34, "HSE06-D3(BJ)": 0.58}, {"member": "MoF₆ [molybdenum hexafluoride]", "note": "Cl* + MoF₆ → F* + MoF₅Cl. One of its bonds parts where no saddle was located, so its saddle is that of another stage.", "r²SCAN+rVV10": 0.44, "rev-vdW-DF2": 0.69, "optB88-vdW": 0.54, "HSE06-D3(BJ)": 0.48, "ωB97M-V": 0.46}, {"member": "MoOCl₄ [tetrachlorooxomolybdenum]", "note": "Cl* + MoOCl₄ → MoOCl₅*, bound by one of its O in the place of that Cl.", "r²SCAN+rVV10": 0.28, "rev-vdW-DF2": 0.37, "optB88-vdW": 0.18, "HSE06-D3(BJ)": 0.08, "ωB97M-V": 0.34}, {"member": "MoO₂Cl₂ [dichlorodioxomolybdenum]", "note": "Cl* + MoO₂Cl₂ → MoO₂Cl₃*, bound by one of its O in the place of that Cl.", "r²SCAN+rVV10": 0.13, "rev-vdW-DF2": 0.28, "optB88-vdW": 0.14, "HSE06-D3(BJ)": -0.05, "ωB97M-V": 0.13}, {"member": "Ru(dmbd)(CO)₃ [tricarbonyl(2,3-dimethylbutadiene)ruthenium]", "note": "Ru(dmbd)(CO)₃ → Ru(dmbd)(CO)₂* + CO.", "r²SCAN+rVV10": 1.12, "rev-vdW-DF2": 1.17, "optB88-vdW": 0.87, "HSE06-D3(BJ)": 0.99}, {"member": "Ru(tmm)(CO)₃ [tricarbonyl(trimethylenemethane)ruthenium]", "note": "Ru(tmm)(CO)₃ → Ru(tmm)(CO)₂* + CO.", "r²SCAN+rVV10": 1.39, "rev-vdW-DF2": 1.42, "optB88-vdW": 1.15, "HSE06-D3(BJ)": 1.35}, {"member": "RuO₄ [ruthenium tetroxide]", "note": "Cl* + RuO₄ → RuO₄Cl*, bound by one of its O in the place of that Cl.", "r²SCAN+rVV10": 0.76, "rev-vdW-DF2": 0.85, "optB88-vdW": 0.72, "HSE06-D3(BJ)": 0.82, "ωB97M-V": 1.03}]}, {"quantity": "the fastest reaction's barrier from the bound molecule, in eV", "methods_and_checks": ["Plane-wave PAW DFT on slabs in the DFT code. Learned potentials proposed the structures, r²SCAN+rVV10 converged them, and any other method is a single point on those. Energies have no zero-point terms. The fastest of the searched reactions is taken for each member, by transition-state theory at 250 °C and 10 Pa, so its sort can change along the series. No rate can exceed the gas's collisions with a site. A star marks what is bound to the surface, and an amorphous face is one small patch, whose sites may not be typical. A product can fall back until its by-product leaves, or until a further step uses it up, which is assumed to take a second. An H atom that splits off an arriving molecule on a metal is assumed not to return. This method's transition states missed our check against measurements: r²SCAN+rVV10 put 18 of 19, mostly of small molecules on silicon and metals, lower against the gas than experiments do, and was off by 0.38 eV on average (76% of their mean size, or 3.7 decades in a rate at 250 °C), and rev-vdW-DF2 by 0.30 eV (59%). A second check judged r²SCAN+rVV10's mean errors by pass marks that we fixed beforehand. Its measurements are mostly of small molecules, and its desorptions mostly of weakly bound ones, near 200 K. The 55 free-energy barriers to desorption from metals were 22% off, mostly too high, which passes, but is no better than guessing one value for all (rev-vdW-DF2 was 30% off, mostly too low, and misses). Without Au and Ag r²SCAN+rVV10's error is 32%, which would miss. The 31 on bare oxides and graphite were 18% off, which passes (rev-vdW-DF2 was 29% off, and misses). The 20 prefactors of desorption were 1.5 decades off, mostly too high, which only just passes, but is no better than guessing one value for all. The 16 free-energy barriers to a first reaction on metals were 26% off, mostly too low, which misses (rev-vdW-DF2 was 26% off, mostly too low, and misses). The 14 free-energy barriers to a layer's decomposition on metals were 51% off, mostly too high, which misses, and is no better than guessing one value for all (rev-vdW-DF2 was 50% off, and misses). The worst was four times too high, in a perfect layer that left its fragments no free site, and 3 more layers gave no value. The 10 chances that a precursor reacts at a collision were 4.2 decades off, too high in 8, which misses, and is no better than guessing one value for all (rev-vdW-DF2 was 4.0 decades off, too high in 8, and misses). About half of those references are our estimates from the dose that saturates a face, whereas the calculation is for its best site. The 12 chances that H₂ or CH₄ reacts at a collision with a metal were 1.6 decades off, too high in 12, which passes (rev-vdW-DF2 was 1.0 decades off, too high in 10, and passes). The 43 full layers' densities were 27% off, which misses. On metals the outcome was right for 42 of 43 molecules that react on heating, and 18 of 27 that leave whole, which misses. Another 5 of its slowest cases hadn't ended. No rate was checked for a precursor of Mo, Ru or Hf, on a native oxide, or for any precursor on a layer. These are calculated steps on ideal slabs, and no forecast of whether or where a film grows, even where the methods agree. A rule that we built on such steps called 22 of 50 published cases of selective deposition rightly (44%), where always saying “no selectivity” gets 25."], "members": [{"member": "Hf(MeCp)₂Me(OMe) [methoxo(methyl)bis(methylcyclopentadienyl)hafnium]", "note": "Cl* + Hf(MeCp)₂Me(OMe) → Me* + Hf(MeCp)₂Cl(OMe).", "r²SCAN+rVV10": 1.71, "rev-vdW-DF2": 1.72, "optB88-vdW": 1.72, "HSE06-D3(BJ)": 1.66, "ωB97M-V": 1.63}, {"member": "Hf(NEtMe)₄ [tetrakis(ethylmethylamido)hafnium]", "note": "Cl* + Hf(NEtMe)₄ → NEtMe* + HfCl(NEtMe)₃.", "r²SCAN+rVV10": 1.59, "rev-vdW-DF2": 1.54, "optB88-vdW": 1.45, "HSE06-D3(BJ)": 1.64}, {"member": "Hf(NMe₂)₄ [tetrakis(dimethylamido)hafnium]", "note": "Cl* + Hf(NMe₂)₄ → NMe₂* + HfCl(NMe₂)₃. Another proposed path, which might be lower, came to nothing in DFT.", "r²SCAN+rVV10": 1.4, "rev-vdW-DF2": 1.34, "optB88-vdW": 1.29, "HSE06-D3(BJ)": 1.54}, {"member": "Hf(OtBu)₄ [tetrakis(tert-butoxo)hafnium]", "note": "Cl* + Hf(OtBu)₄ → OtBu* + HfCl(OtBu)₃. A stretch of its way has no located saddle, and a higher one may lie there. ", "r²SCAN+rVV10": 2.26, "rev-vdW-DF2": 2.2, "optB88-vdW": 2.01, "HSE06-D3(BJ)": 2.45, "ωB97M-V": 2.19}, {"member": "HfCp(NMe₂)₃ [(cyclopentadienyl)tris(dimethylamido)hafnium]", "note": "Cl* + HfCp(NMe₂)₃ → NMe₂* + Hf(C₅H₅)Cl(NMe₂)₂.", "r²SCAN+rVV10": 1.93, "rev-vdW-DF2": 1.88, "optB88-vdW": 1.86, "HSE06-D3(BJ)": 2.05}, {"member": "Mo(CO)₆ [hexacarbonylmolybdenum]", "note": "Mo(CO)₆ → Mo(CO)₅* + CO.", "r²SCAN+rVV10": 1.48, "rev-vdW-DF2": 1.47, "optB88-vdW": 1.42, "HSE06-D3(BJ)": 1.42, "ωB97M-V": 1.38}, {"member": "Mo(PhEt)₂ [bis(ethylbenzene)molybdenum]", "note": "Mo(PhEt)₂ → Mo(PhEt)* + PhEt. The total spin changes on its way, and that crossing wasn't calculated. Its saddle is very loose, or another motion's. In r²SCAN+rVV10 both the bound molecule and the face have gained spin, so an electron has probably moved between them, and the binding includes that. ", "r²SCAN+rVV10": 1.67, "rev-vdW-DF2": 1.77, "optB88-vdW": 1.57, "HSE06-D3(BJ)": 1.53}, {"member": "MoF₆ [molybdenum hexafluoride]", "note": "Cl* + MoF₆ → F* + MoF₅Cl. One of its bonds parts where no saddle was located, so its saddle is that of another stage.", "r²SCAN+rVV10": 0.76, "rev-vdW-DF2": 0.94, "optB88-vdW": 0.92, "HSE06-D3(BJ)": 0.89, "ωB97M-V": 0.79}, {"member": "MoOCl₄ [tetrachlorooxomolybdenum]", "note": "Cl* + MoOCl₄ → MoOCl₅*, bound by one of its O in the place of that Cl.", "r²SCAN+rVV10": 0.9, "rev-vdW-DF2": 0.89, "optB88-vdW": 0.89, "HSE06-D3(BJ)": 0.92, "ωB97M-V": 1.05}, {"member": "MoO₂Cl₂ [dichlorodioxomolybdenum]", "note": "Cl* + MoO₂Cl₂ → MoO₂Cl₃*, bound by one of its O in the place of that Cl.", "r²SCAN+rVV10": 0.61, "rev-vdW-DF2": 0.66, "optB88-vdW": 0.66, "HSE06-D3(BJ)": 0.61, "ωB97M-V": 0.65}, {"member": "Ru(dmbd)(CO)₃ [tricarbonyl(2,3-dimethylbutadiene)ruthenium]", "note": "Ru(dmbd)(CO)₃ → Ru(dmbd)(CO)₂* + CO.", "r²SCAN+rVV10": 1.74, "rev-vdW-DF2": 1.69, "optB88-vdW": 1.62, "HSE06-D3(BJ)": 1.73}, {"member": "Ru(tmm)(CO)₃ [tricarbonyl(trimethylenemethane)ruthenium]", "note": "Ru(tmm)(CO)₃ → Ru(tmm)(CO)₂* + CO.", "r²SCAN+rVV10": 1.9, "rev-vdW-DF2": 1.85, "optB88-vdW": 1.78, "HSE06-D3(BJ)": 1.96}, {"member": "RuO₄ [ruthenium tetroxide]", "note": "Cl* + RuO₄ → RuO₄Cl*, bound by one of its O in the place of that Cl.", "r²SCAN+rVV10": 1.14, "rev-vdW-DF2": 1.13, "optB88-vdW": 1.11, "HSE06-D3(BJ)": 1.29, "ωB97M-V": 1.41}]}, {"quantity": "the fastest reaction's effective free-energy barrier G at 250 °C and 10 Pa, in eV, such that its rate for a site is (kT/h) exp(−G/kT)", "methods_and_checks": ["Plane-wave PAW DFT on slabs in the DFT code. Learned potentials proposed the structures, r²SCAN+rVV10 converged them, and any other method is a single point on those. Energies have no zero-point terms. The fastest of the searched reactions is taken for each member, by transition-state theory at 250 °C and 10 Pa, so its sort can change along the series. No rate can exceed the gas's collisions with a site. A star marks what is bound to the surface, and an amorphous face is one small patch, whose sites may not be typical. A product can fall back until its by-product leaves, or until a further step uses it up, which is assumed to take a second. An H atom that splits off an arriving molecule on a metal is assumed not to return. This method's transition states missed our check against measurements: r²SCAN+rVV10 put 18 of 19, mostly of small molecules on silicon and metals, lower against the gas than experiments do, and was off by 0.38 eV on average (76% of their mean size, or 3.7 decades in a rate at 250 °C), and rev-vdW-DF2 by 0.30 eV (59%). A second check judged r²SCAN+rVV10's mean errors by pass marks that we fixed beforehand. Its measurements are mostly of small molecules, and its desorptions mostly of weakly bound ones, near 200 K. The 55 free-energy barriers to desorption from metals were 22% off, mostly too high, which passes, but is no better than guessing one value for all (rev-vdW-DF2 was 30% off, mostly too low, and misses). Without Au and Ag r²SCAN+rVV10's error is 32%, which would miss. The 31 on bare oxides and graphite were 18% off, which passes (rev-vdW-DF2 was 29% off, and misses). The 20 prefactors of desorption were 1.5 decades off, mostly too high, which only just passes, but is no better than guessing one value for all. The 16 free-energy barriers to a first reaction on metals were 26% off, mostly too low, which misses (rev-vdW-DF2 was 26% off, mostly too low, and misses). The 14 free-energy barriers to a layer's decomposition on metals were 51% off, mostly too high, which misses, and is no better than guessing one value for all (rev-vdW-DF2 was 50% off, and misses). The worst was four times too high, in a perfect layer that left its fragments no free site, and 3 more layers gave no value. The 10 chances that a precursor reacts at a collision were 4.2 decades off, too high in 8, which misses, and is no better than guessing one value for all (rev-vdW-DF2 was 4.0 decades off, too high in 8, and misses). About half of those references are our estimates from the dose that saturates a face, whereas the calculation is for its best site. The 12 chances that H₂ or CH₄ reacts at a collision with a metal were 1.6 decades off, too high in 12, which passes (rev-vdW-DF2 was 1.0 decades off, too high in 10, and passes). The 43 full layers' densities were 27% off, which misses. On metals the outcome was right for 42 of 43 molecules that react on heating, and 18 of 27 that leave whole, which misses. Another 5 of its slowest cases hadn't ended. No rate was checked for a precursor of Mo, Ru or Hf, on a native oxide, or for any precursor on a layer. These are calculated steps on ideal slabs, and no forecast of whether or where a film grows, even where the methods agree. A rule that we built on such steps called 22 of 50 published cases of selective deposition rightly (44%), where always saying “no selectivity” gets 25."], "members": [{"member": "Hf(MeCp)₂Me(OMe) [methoxo(methyl)bis(methylcyclopentadienyl)hafnium]", "note": "Cl* + Hf(MeCp)₂Me(OMe) → Me* + Hf(MeCp)₂Cl(OMe). In r²SCAN+rVV10 that rate is 10^-14.5 s⁻¹.", "r²SCAN+rVV10": 2.86, "rev-vdW-DF2": 2.96, "optB88-vdW": 2.68, "HSE06-D3(BJ)": 2.61, "ωB97M-V": 2.65}, {"member": "Hf(NEtMe)₄ [tetrakis(ethylmethylamido)hafnium]", "note": "Cl* + Hf(NEtMe)₄ → NEtMe* + HfCl(NEtMe)₃. In r²SCAN+rVV10 that rate is 10^-14.7 s⁻¹.", "r²SCAN+rVV10": 2.88, "rev-vdW-DF2": 2.92, "optB88-vdW": 2.51, "HSE06-D3(BJ)": 2.74}, {"member": "Hf(NMe₂)₄ [tetrakis(dimethylamido)hafnium]", "note": "Cl* + Hf(NMe₂)₄ → NMe₂* + HfCl(NMe₂)₃. Another proposed path, which might be lower, came to nothing in DFT. In r²SCAN+rVV10 that rate is 10^-13.7 s⁻¹.", "r²SCAN+rVV10": 2.78, "rev-vdW-DF2": 2.81, "optB88-vdW": 2.46, "HSE06-D3(BJ)": 2.72}, {"member": "Hf(OtBu)₄ [tetrakis(tert-butoxo)hafnium]", "note": "Cl* + Hf(OtBu)₄ → OtBu* + HfCl(OtBu)₃. A stretch of its way has no located saddle, and a higher one may lie there. In r²SCAN+rVV10 that rate is 10^-20.3 s⁻¹.", "r²SCAN+rVV10": 3.46, "rev-vdW-DF2": 3.5, "optB88-vdW": 2.89, "HSE06-D3(BJ)": 3.42, "ωB97M-V": 3.21}, {"member": "HfCp(NMe₂)₃ [(cyclopentadienyl)tris(dimethylamido)hafnium]", "note": "Cl* + HfCp(NMe₂)₃ → NMe₂* + Hf(C₅H₅)Cl(NMe₂)₂. In r²SCAN+rVV10 that rate is 10^-16.5 s⁻¹.", "r²SCAN+rVV10": 3.07, "rev-vdW-DF2": 3.1, "optB88-vdW": 2.8, "HSE06-D3(BJ)": 3.0}, {"member": "Mo(CO)₆ [hexacarbonylmolybdenum]", "note": "Mo(CO)₆ → Mo(CO)₅* + CO. In r²SCAN+rVV10 that rate is 10^-9.2 s⁻¹.", "r²SCAN+rVV10": 2.3, "rev-vdW-DF2": 2.39, "optB88-vdW": 2.15, "HSE06-D3(BJ)": 2.11, "ωB97M-V": 2.14}, {"member": "Mo(PhEt)₂ [bis(ethylbenzene)molybdenum]", "note": "Mo(PhEt)₂ → Mo(PhEt)* + PhEt. The total spin changes on its way, and that crossing wasn't calculated. Its saddle is very loose, or another motion's. In r²SCAN+rVV10 that rate is 10^-8.9 s⁻¹. In r²SCAN+rVV10 both the bound molecule and the face have gained spin, so an electron has probably moved between them, and the binding includes that. ", "r²SCAN+rVV10": 2.27, "rev-vdW-DF2": 2.41, "optB88-vdW": 1.89, "HSE06-D3(BJ)": 2.13}, {"member": "MoF₆ [molybdenum hexafluoride]", "note": "Cl* + MoF₆ → F* + MoF₅Cl. One of its bonds parts where no saddle was located, so its saddle is that of another stage. In r²SCAN+rVV10 that rate is 10^-6.0 s⁻¹.", "r²SCAN+rVV10": 1.97, "rev-vdW-DF2": 2.23, "optB88-vdW": 2.08, "HSE06-D3(BJ)": 2.02, "ωB97M-V": 1.99}, {"member": "MoOCl₄ [tetrachlorooxomolybdenum]", "note": "Cl* + MoOCl₄ → MoOCl₅*, bound by one of its O in the place of that Cl. No value is given, since a reaction is crossed far faster than any lasts, so that the rate would rest on what happens next."}, {"member": "MoO₂Cl₂ [dichlorodioxomolybdenum]", "note": "Cl* + MoO₂Cl₂ → MoO₂Cl₃*, bound by one of its O in the place of that Cl. No value is given, since a reaction is crossed far faster than any lasts, so that the rate would rest on what happens next."}, {"member": "Ru(dmbd)(CO)₃ [tricarbonyl(2,3-dimethylbutadiene)ruthenium]", "note": "Ru(dmbd)(CO)₃ → Ru(dmbd)(CO)₂* + CO. In r²SCAN+rVV10 that rate is 10^-11.6 s⁻¹.", "r²SCAN+rVV10": 2.56, "rev-vdW-DF2": 2.61, "optB88-vdW": 2.31, "HSE06-D3(BJ)": 2.43}, {"member": "Ru(tmm)(CO)₃ [tricarbonyl(trimethylenemethane)ruthenium]", "note": "Ru(tmm)(CO)₃ → Ru(tmm)(CO)₂* + CO. In r²SCAN+rVV10 that rate is 10^-12.9 s⁻¹.", "r²SCAN+rVV10": 2.7, "rev-vdW-DF2": 2.72, "optB88-vdW": 2.46, "HSE06-D3(BJ)": 2.65}, {"member": "RuO₄ [ruthenium tetroxide]", "note": "Cl* + RuO₄ → RuO₄Cl*, bound by one of its O in the place of that Cl. No value is given, since a reaction is crossed far faster than any lasts, so that the rate would rest on what happens next."}]}]}